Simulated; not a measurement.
{"formula": "WB4", "space_group": "P6_3/mmc", "property": "relaxed structure and ground state", "method": {"name": "vdW-DF2", "program": "VASP 6.6.1", "in_general": "The crystal is relaxed with density functional theory in VASP, a plane-wave PAW code, using vdW-DF2, a nonlocal van der Waals functional, with spin. DFT starts from a learned potential's guess (PET-MAD or PET-OMat) where that lies near the starting structure, and from the starting structure too where the guess goes far. A few collinear magnetic orders are tried wherever a moment survives, and the relaxation keeps the starting symmetry unless such an order lowers it. All this is at 0 K, for perfectly ordered crystals, without zero-point energy, spin–orbit coupling or a Hubbard U. VASP gives the energies, forces and stresses, and our own optimiser moves the atoms and the cell, with the stress corrected for the finite cutoff.", "caveats": ["Two compounds called WB₄ have this group. This is the stoichiometric one, made under high pressure, and a model of the usual one, which is about WB₄.₂, is calculated apart."]}, "values": {"volume_Å3_per_atom": 8.62, "density_g_per_cm3": 8.74, "formation_energy_eV_per_atom": -0.13, "band_gap_eV": 0.0, "magnetic_order": "none"}, "structure": {"cell": {"a": 2.998, "c": 11.082}, "sites": [["W", "2c", "1/3", "2/3", 0.25], ["B", "4f", "1/3", "2/3", 0.0464], ["B", "4f", "1/3", "2/3", 0.6091]], "relaxed_in": "vdW-DF2", "starting_structure": "a calculated one from the Open Quantum Materials Database", "before_relaxation": {"space_group": "P6_3/mmc", "cell": {"a": 2.951, "c": 10.999}, "sites": [["W", "2c", "1/3", "2/3", 0.25], ["B", "4f", "1/3", "2/3", 0.0454], ["B", "4f", "1/3", "2/3", 0.6109]]}}, "notes_on_the_results": {"notes": ["Relaxed WB₄: space group P6_3/mmc, 10 atoms in the primitive cell, 8.62 Å³ per atom, 8.74 g/cm³", "Neighbours: W has 8 B (2 at 2.26 and 6 at 2.33 Å) and 6 W at 3.00 Å. B1 has 7 B (1 at 1.72, 3 at 1.87 and 3 at 2.01 Å) and 1 W at 2.26 Å. B2 has 4 B (1 at 1.72 and 3 at 1.87 Å) and 3 W at 2.33 Å.", "Formation energy: −0.130 eV per atom, from bcc W (space group Im-3m) and α-rhombohedral B (space group R-3m).", "Magnetism: no moments survive from a start with parallel spins.", "Band gap (vdW-DF2): none, so it is a metal. Its electrons could fill whole bands, but these overlap the next by at least 0.74 eV. The density of states at the Fermi level, averaged over about 0.1 eV, is 0.09 per eV per atom."]}, "run_times": {"this_calculation": ["The learned potential PET-MAD, first guess at the structure, which DFT may not use (10 atoms): 15 s on 4 vCPUs (AMD EPYC).", "VASP, vdW-DF2 single point, 2 runs (10 atoms): 33 s (72 k-points, spin-polarised, light settings) and 2.5 min (676 k-points) on 16 vCPUs.", "The learned potential PET-OMat, finite-difference Hessian to precondition DFT's relaxation (10 atoms): 10 s on 4 vCPUs (AMD EPYC).", "VASP, vdW-DF2 relaxation (10 atoms, 300 k-points, 5 steps): 1.7 min on 16 vCPUs (AMD EPYC).", "VASP, vdW-DF2 single point with band energies (10 atoms, 676 k-points, bands at 124 k-points): 2.0 min on 16 vCPUs (AMD EPYC).", "Together these used 1.8 vCPU-hours."]}}